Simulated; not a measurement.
{"formula": "TiTaCo2Ir2Zn2", "space_group": "P-4m2", "property": "altermagnetism and spin splitting", "method": {"name": "r²SCAN", "program": "dft", "known_error": "Its classing of a given order agreed with a second analysis for all 137 antiferromagnets in our tests, so it is as sure as the calculated order and structure."}, "notes": ["In the calculated order, spins are opposed in half of the Co–Co pairs at 4.23 Å and in all at 4.27 Å. The real crystal's pattern can be another.", "The values leave out spin–orbit coupling.", "The remaining notes are on the crystal's structure and ground state.", "r²SCAN puts the magnetic metals Cr, Fe and Co too low in energy beside many of their compounds, so one that has been made can seem unstable, most of all where that element is among its competing phases.", "r²SCAN can give a metal moments that are too large, or that the real one lacks, and can choose the wrong order."], "caution": "Some of these results are doubtful; see the notes after them.", "values": {"is_altermagnet": false, "largest_spin_moment_within_a_sphere_μB": 1.36, "best_other_order_less_best_altermagnet_meV_per_magnetic_atom": -3.6}, "structure": {"cell": {"a": 4.266, "c": 6.027}, "sites": [["Ti", "1a", 0, 0, 0], ["Ta", "1c", 0.5, 0.5, 0.5], ["Co", "2g", 0, 0.5, 0.2464], ["Ir", "2g", 0, 0.5, 0.752], ["Zn", "1b", 0.5, 0.5, 0], ["Zn", "1d", 0, 0, 0.5]], "relaxed_in": "r²SCAN", "starting_structure": "a calculated one from the Open Quantum Materials Database"}, "ground_state": {"method": "r²SCAN", "program": "dft", "energy_above_hull_meV_per_atom": 2, "magnetic_order": "antiferromagnetic"}, "notes_on_the_results": {"notes": ["It isn't an altermagnet, since a translation takes one spin's atoms to the other's, which makes the two spins' bands the same at every k-point. Of the orders that were searched, the best altermagnet lies within 4 meV per Co of it, which is too close to rank. That compares the best order of each sort on the structure and k-points of the search's rougher runs, and so leaves out what each gains by relaxing. The two oppose about the same shares of the near pairs of spins, so a list of orders by those shares may show them as one."]}}